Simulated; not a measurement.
{"material": "A free film of monoclinic (P2₁/c) ZrO2 with (010) faces, 12 layers of cations thick, at its crystal's own lattice, bare", "series": ["A free film of ZrO2 with faces that come from the fluorite cube's {100}, 12 layers of cations thick, at its crystal's own lattice, bare. What changes is the phase and its face.", "A free film of monoclinic (P2₁/c) ZrO2 with (010) faces, at its crystal's own lattice, bare. What changes is the thickness.", "A free film of a compound in the phase monoclinic (P2₁/c) with (010) faces, 12 layers of cations thick, at its crystal's own lattice, bare. What changes is the compound."], "method": "Plane-wave PAW DFT in VASP 6.6.1, with static nuclei and a 600 eV cutoff, on a neutral periodic film of Zr24O48 with 14 Å of vacuum and a dipole correction. It was cut from the crystal's r²SCAN+rVV10 structure (indexed on a cell of 5.130, 5.234 and 5.291 Å at 90.0°, 99.1° and 90.0°), with a face of 5.130 × 5.291 Å at 80.9°. Energies are on a 2×2 k-mesh that is shifted off Γ. Levels are on a 2×2 one with Γ, which can miss a band's edge, and so are HSE06's energies, as differences from r²SCAN+rVV10's. One-shot HSE06 is HSE06's energy and levels on r²SCAN+rVV10's orbitals, without self-consistency. There is no vibrational energy, substrate or electrode. The learned potential PET-MAD, with an electrostatic term of ours, relaxed 163 arrangements of a face on 1 cut between the layers of cations, with the inside held, and then 10 whole films. It also relaxed 15 starts made from the forms that like films take at another thickness or strain, in a smaller cell or in a like compound. With steps from PET-MAD, r²SCAN+rVV10 relaxed 1 structure. No larger cell was searched, and no other phase unless this film or a like one fell into it. Every atom was free, with no symmetry. The other functionals' values are single points on that structure and on its crystal's. By our own marks, a film keeps its phase if at most a twentieth of its middle layers' bonds break, as few are new, and as vectors they lie within 0.42 Å of the crystal's on average. A bond that moves by over 1.2 Å counts as broken.", "known_errors": ["r²SCAN+rVV10's bare surface energies, as means over Wulff shapes, against 17 measured on oxides, nearly all by calorimetry on powders: 28% off on average (our mark is 25%), and 7 are too large in size; the changes between them are 79% off (mark 50%), and 37 of 49 go the right way. This missed our marks. The measurements disagree too: monoclinic ZrO2 has 3.45 J/m² by its heat of solution (Radha et al., 2009), and 1.93 by that of adsorbing water (Drazin and Castro, 2015).", "r²SCAN+rVV10's shifts of the outer atoms, against 18 from diffraction on TiO2, Al2O3, MgO and ZnO: 64% off on average (our mark is 40%), and 12 are too large in size; 16 of 18 have the right sign. This missed our marks.", "The crystals' ionisation energies in HSE06, one-shot or self-consistent, against 9 from photoemission on oxides and GaN: 7% off on average (our mark is 10%), and 3 are too large in size; the changes between them are 71% off (mark 50%), and 24 of 27 go the right way. This missed our marks.", "A search with twice the effort, from another seed, found a lower form, by over 0.02 J/m², in 0 of 40 bare films that keep their phase. The largest gain was 0.00 J/m², or 0% of their mean surface energy.", "The records give the forms so found, but a film with no such start may have missed as much.", "In PBEsol, Quantum ESPRESSO's energies for each area differ from VASP's by 1.1% on average, in 82 of our bare films.", "On average over the 319 of our bare ZrO2 films that had both, one-shot HSE06 differs from self-consistent HSE06 by 0.2% in the energy for each area, +0.05 eV (+0.6%) in the ionisation energy and +0.12 eV (+2.4%) in the gap."], "thickness_at_the_crystal's_density_nm": 3.14, "r²SCAN+rVV10_phase": "Of the 70 bonds that its middle has as cut, it has broken 0, and it has made 0 new. As vectors they lie 0.02 Å from the crystal's. The coordination there is 6.7. So it keeps its phase.", "energies": {"about": "The film's energy over that of its crystal, for the area of its two faces, so it's their mean.", "surface_energy_J_per_m2": {"r²SCAN+rVV10": 1.624, "r²SCAN": 1.41, "PBEsol": 1.35, "LDA": 1.597, "one-shot HSE06": 1.32, "spread_as_percent_of_the_main_value": 19}, "the_compound's_usual_phase": "monoclinic (P2₁/c)", "the_film's_energy_over_that_phase's_crystal_meV_per_cation": {"r²SCAN+rVV10": 226.4, "r²SCAN": 196.5, "PBEsol": 188.2, "LDA": 222.6, "one-shot HSE06": 184.0}}, "r²SCAN+rVV10_stress": {"about": "The film's stress beyond its crystal's, as the mean of its two faces. It's positive where a face would shrink, and x is along the cell's first axis.", "surface_stress_N_per_m": {"xx": 0.96, "yy": 4.44, "xy": 0.47}}, "levels_eV": {"the_top's_vacuum_over_the_bottom's": {"r²SCAN+rVV10": 0.0, "r²SCAN": 0.0, "PBEsol": 0.0, "LDA": 0.0}, "about_the_edges": "Against the vacuum beside each face. The film's own edges are its last filled and first empty levels, wherever in the film they lie. The crystal's edges are those of the bulk, placed by the mean potential at the middle layers' cations, so they leave out surface states and confinement.", "the_film's_own_edges": {"r²SCAN+rVV10": {"top": {"ionisation_energy": 8.08, "electron_affinity": 4.17}, "bottom": {"ionisation_energy": 8.08, "electron_affinity": 4.17}, "gap": 3.91}, "one-shot HSE06": {"top": {"ionisation_energy": 8.81, "electron_affinity": 3.71}, "bottom": {"ionisation_energy": 8.81, "electron_affinity": 3.71}, "gap": 5.1}}, "the_crystal's_edges": {"r²SCAN+rVV10": {"top": {"ionisation_energy": 8.06, "electron_affinity": 3.91}, "bottom": {"ionisation_energy": 8.06, "electron_affinity": 3.91}, "gap": 4.14}, "one-shot HSE06": {"top": {"ionisation_energy": 8.79, "electron_affinity": 3.48}, "bottom": {"ionisation_energy": 8.79, "electron_affinity": 3.48}, "gap": 5.31}}}, "r²SCAN+rVV10_structure": {"about": "Coordinations are Hoppe's effective ones, with their weighted bond lengths. An anion's charge is Bader's, with its hydrogens'. A face's anions are those down to 1.2 Å under its outer layer of cations.", "space_group_within_0.05_A": "Pc", "its_cut_leaves_two_like_faces": true, "the_crystal": {"coordination": 6.7, "bond_A": 2.143, "bader_charge_e": 2.67, "anions": ["4 O on 3 cations at 2.10 Å, -1.31 e", "4 O on 4 cations at 2.21 Å, -1.36 e"]}, "layers_of_cations_from_the_top": {"coordination": [5.2, 6.5, 6.6, 6.7, 6.7, 6.7, 6.7, 6.7, 6.7, 6.6, 6.5, 5.2], "bond_A": [2.092, 2.145, 2.14, 2.142, 2.142, 2.143, 2.143, 2.142, 2.142, 2.14, 2.145, 2.092], "bader_charge_e": [2.62, 2.66, 2.67, 2.67, 2.67, 2.67, 2.67, 2.67, 2.67, 2.67, 2.66, 2.62]}, "spacings_between_them_A": [2.411, 2.659, 2.605, 2.622, 2.616, 2.617, 2.616, 2.622, 2.605, 2.659, 2.411], "their_changes_from_the_crystal's_percent": [-7.9, 1.6, -0.4, 0.2, 0.0, 0.0, 0.0, 0.2, -0.4, 1.6, -7.9], "each_face's_anions_and_any_foreign_ones_inside": {"top": ["2 O on 2 cations at 1.99 Å, -1.24 e", "2 O on 4 cations at 2.24 Å, -1.38 e"], "bottom": ["2 O on 2 cations at 1.99 Å, -1.24 e", "2 O on 4 cations at 2.24 Å, -1.38 e"]}, "cell_A": [[5.13, 0.0, 0.0], [0.84, 5.224, 0.0], [0.0, 0.0, 44.6]], "fractional_positions": {"O": "0.4989 0.4999 0.8425; 0.0007 0.9955 0.8422; 0.9996 0.5010 0.8013; 0.5003 0.9951 0.8003; 0.5088 0.4916 0.7843; 0.9950 0.0175 0.7828; 0.0989 0.6118 0.7444; 0.5385 0.0211 0.7389; 0.6085 0.5367 0.7284; 0.0655 0.1462 0.7257; 0.9300 0.8419 0.6868; 0.4502 0.0277 0.6763; 0.4398 0.5271 0.6754; 0.9277 0.3435 0.6655; 0.0702 0.6657 0.6276; 0.5502 0.9865 0.6188; 0.5515 0.4861 0.6161; 0.0720 0.1673 0.6067; 0.9253 0.8427 0.5694; 0.4468 0.5264 0.5595; 0.4470 0.0263 0.5578; 0.9255 0.3430 0.5479; 0.0723 0.6691 0.5107; 0.5507 0.9866 0.5011; 0.5507 0.4866 0.4989; 0.0723 0.1691 0.4892; 0.9254 0.8431 0.4521; 0.4470 0.5265 0.4422; 0.4467 0.0265 0.4405; 0.9253 0.3429 0.4306; 0.0719 0.6675 0.3933; 0.5514 0.9863 0.3839; 0.5501 0.4867 0.3812; 0.0701 0.1659 0.3724; 0.9276 0.8438 0.3345; 0.4397 0.0274 0.3246; 0.4501 0.5279 0.3237; 0.9299 0.3421 0.3132; 0.0653 0.6464 0.2742; 0.6084 0.0369 0.2715; 0.5383 0.5214 0.2611; 0.0987 0.1120 0.2555; 0.9948 0.5178 0.2172; 0.5086 0.9919 0.2157; 0.5000 0.4954 0.1997; 0.9993 0.0013 0.1987; 0.0002 0.4957 0.1578; 0.4984 0.0002 0.1575", "Zr": "0.7494 0.2467 0.8189; 0.2520 0.7482 0.8188; 0.7483 0.7362 0.7652; 0.2440 0.2562 0.7644; 0.2824 0.7949 0.7099; 0.7259 0.2259 0.7005; 0.7245 0.7171 0.6518; 0.2781 0.2965 0.6417; 0.2756 0.7958 0.5929; 0.7231 0.2162 0.5831; 0.7222 0.7164 0.5342; 0.2757 0.2965 0.5245; 0.2756 0.7966 0.4755; 0.7222 0.2165 0.4658; 0.7230 0.7164 0.4169; 0.2756 0.2960 0.4071; 0.2779 0.7968 0.3583; 0.7244 0.2173 0.3482; 0.7257 0.7261 0.2995; 0.2823 0.2951 0.2901; 0.2438 0.7565 0.2356; 0.7481 0.2365 0.2348; 0.2516 0.2486 0.1812; 0.7490 0.7471 0.1811"}}, "run_times": ["a crystal's r²SCAN+rVV10 relaxation in VASP, with steps from PET-MAD (12 atoms): 274 s on 16 vCPUs (AMD EPYC).", "a search of the faces with the learned potential PET-MAD, 2 runs (72 atoms): 146 to 266 s each on 16 vCPUs (AMD EPYC).", "a film's r²SCAN+rVV10 relaxation in VASP, with steps from PET-MAD (72 atoms): 653 s on 32 vCPUs (AMD EPYC).", "relaxations with the learned potential PET-MAD, 2 runs (72 atoms): 41 to 57 s each on 8 vCPUs (AMD EPYC, Intel Xeon).", "a film's single points in VASP, in r²SCAN+rVV10, r²SCAN, PBEsol and the LDA, with Bader's charges by critic2 (72 atoms): 1,824 s on 32 vCPUs (AMD EPYC).", "a film's one-shot HSE06 single point in VASP, after one in r²SCAN+rVV10 (72 atoms): 3,671 s on 16 vCPUs (Intel Xeon).", "a crystal's single points in VASP, in r²SCAN+rVV10, r²SCAN, PBEsol and the LDA, with Bader's charges by critic2 (12 atoms): 173 s on 8 vCPUs (AMD EPYC).", "a crystal's one-shot HSE06 single point in VASP, after one in r²SCAN+rVV10, 2 runs (12 atoms): 112 to 197 s each on 8 vCPUs (AMD EPYC).", "a crystal's single points in VASP, in r²SCAN+rVV10, r²SCAN, PBEsol and the LDA, with Bader's charges by critic2 (12 atoms): 179 s on 16 vCPUs (AMD EPYC)."]}